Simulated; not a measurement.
{"formula": "Cu2AsPO7", "space_group": "Cm", "property": "Bader charges", "method": {"name": "r²SCAN+U (U = 3 eV on Cu), with Bader's analysis of the density", "program": "our DFT code", "known_error": "In our tests on over 100 crystals, our DFT code's and VASP's mean charges of an element differed by 0.01 e in the median, and by about 0.3 e at most, in perchlorates, where our DFT code's match a calculation with all the electrons."}, "notes": ["Sites are numbered by element in the order of the structure's list, and are given only where an element's atoms differ by 0.05 e or more.", "A Bader charge is not an oxidation state: in a salt it's usually smaller, and in an alloy it also counts how the atoms share the space.", "Our own script averages the atoms' charges, and gives any maximum of the density on a bond between two like atoms of a non-metal or metalloid to those atoms.", "The remaining notes are on the crystal's structure and ground state.", "In our tests on ten oxides and oxychlorides of divalent Cu, the gap in r²SCAN with a U missed measured ones by 0.4 eV on average, and was from 1.0 too narrow to 0.4 too wide.", "r²SCAN+U can choose the wrong magnetic order, or give one to a crystal that really has none."], "caution": "The crystal's structure or ground state is in some doubt; see the notes after the results.", "values": {"mean_charges_e": {"Cu": 1.34, "As": 2.9, "P": 3.89, "O": -1.35}, "charges_of_unlike_sites_e": {"O1": -1.2, "O2": -1.46, "O3": -1.44, "O4": -1.5, "O5": -1.19}, "mean_basin_volumes_Å3": {"Cu": 10.1, "As": 7.2, "P": 2.8, "O": 13.8}}, "structure": {"cell": {"a": 6.963, "b": 8.175, "c": 4.748, "beta": 110.02}, "sites": [["Cu", "4b", 0, 0.1882, 0], ["As", "2a", 0.2807, 0, 0.6212], ["P", "2a", 0.6903, 0, 0.4389], ["O", "2a", 0.1112, 0, 0.2711], ["O", "2a", 0.5217, 0, 0.5933], ["O", "2a", 0.8893, 0, 0.7197], ["O", "4b", 0.1798, 0.3457, 0.2605], ["O", "4b", 0.2703, 0.1689, 0.8126]], "relaxed_in": "r²SCAN+U (U = 3 eV on Cu)", "starting_structure": "a calculated one from the Open Quantum Materials Database"}, "ground_state": {"method": "r²SCAN+U", "program": "our DFT code", "energy_above_hull_meV_per_atom": 10, "magnetic_order": "antiferromagnetic"}, "notes_on_the_results": {"notes": ["The remaining notes are on the crystal's structure and ground state.", "The crystal's relaxation moved far from the starting structure."]}, "run_times": {"this_property": ["Our DFT code, r²SCAN+U single point with Bader charges (22 atoms, 162 k-points, spin-polarised): 55 s on 16 vCPUs (AMD EPYC)."]}}